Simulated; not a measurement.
{"formula": "MnCrS4", "space_group": "C2/m", "property": "relaxed structure and formation energy", "method": {"name": "r²SCAN+rVV10", "program": "dft", "known_error": "On layered crystals in our tests, it missed measured formation enthalpies by 0.08 eV per atom and volumes by 1.9% on average. Its competing phases and elements may have used one too. Put on one zero, their energies agreed within 0.13 meV per atom in nine of ten, but about one magnetic run in fifty ended in another state."}, "notes": ["A learned potential took the relaxation's first steps, and DFT finished it. No distortion of lower symmetry was looked for, except any that an order of spins or orbitals brings, so the crystal may be unstable against one.", "The hull is built from a list of measured and predicted phases of these elements, in the same method. Most of those were relaxed by a learned potential and then loosely by DFT, which in a few left the potential's cell as it was.", "In our tests the cohesive energies of 22 transition metals missed by 0.4 eV per atom on average, and a compound carries its elements' errors in proportion.", "The states at the Fermi level are averaged over about 0.1 eV.", "A label such as S1 counts that element's sites, in the structure's order.", "Our list of phases has no other structure of this formula, so none was compared.", "Without a U, r²SCAN+rVV10 can turn an insulating sulfide or selenide with moments into a metal, as r²SCAN did GaV₄S₈ in our tests, though most such metals had no gap in HSE06 either.", "r²SCAN+rVV10 can give a metal moments that are too large, or that the real one lacks, and can choose the wrong order."], "structure": {"cell": {"a": 12.137, "b": 3.373, "c": 5.846, "beta": 118.65}, "sites": [["Mn", "2a", 0, 0, 0], ["Cr", "2d", 0, 0.5, 0.5], ["S", "4i", 0.1234, 0, 0.4532], ["S", "4i", 0.3772, 0, 0.0409]], "relaxed_in": "r²SCAN+rVV10", "before_relaxation": {"source": "a calculated one from the Alexandria database", "space_group": "C2/m", "cell": {"a": 13.159, "b": 3.336, "c": 5.768, "beta": 115.84}, "sites": [["Mn", "2a", 0, 0, 0], ["Cr", "2d", 0, 0.5, 0.5], ["S", "4i", 0.1138, 0, 0.4444], ["S", "4i", 0.3866, 0, 0.0507]]}}, "values": {"formation_energy_eV_per_atom": -0.791, "energy_above_hull_meV_per_atom": 58, "cohesive_energy_eV_per_atom": 4.04, "band_gap_eV": 0.0, "states_at_fermi_level_per_eV_per_atom": 0.36, "unenhanced_sommerfeld_coefficient_mJ_per_K2_per_mol_of_atoms": 0.85, "density_g_per_cm3": 3.72, "volume_Å3_per_atom": 17.5, "magnetic_order": "ferromagnetic", "kind_of_order_is_decided_in_this_method": true, "net_moment_μB_per_formula_unit": 5.16, "dimensions_of_bonding": 2, "is_polar": false, "nearest_neighbours_Å": {"Mn–S": 2.34, "Cr–S": 2.36}, "neighbours": {"Mn": "6 S at 2.34 Å [MnS₆ octahedron]", "Cr": "6 S at 2.36 Å [CrS₆ octahedron]", "S1": "1 Mn at 2.34 Å and 2 Cr at 2.36 Å", "S2": "2 Mn at 2.34 Å and 1 Cr at 2.36 Å"}, "shortest_distances_of_other_pairs_Å": {"Mn–Mn": 3.37, "Cr–Cr": 3.37, "Mn–Cr": 3.37}, "lowest_mixture_of_other_formulas": [{"formula": "MnCr2S4", "space_group": "Fd-3m", "share_of_atoms": 0.583, "formation_energy_eV_per_atom": -1.112, "structure_is_from": "the Materials Project"}, {"formula": "MnS2", "space_group": "P-3m1", "share_of_atoms": 0.25, "formation_energy_eV_per_atom": -0.8, "structure_is_by_analogy": true}, {"formula": "S", "share_of_atoms": 0.167}], "energy_above_that_mixture_meV_per_atom": 58}, "notes_on_the_results": {"notes": ["Through its 6 S, Mn shares edges with 2 Mn and 4 Cr. Through its 6 S, Cr shares edges with 4 Mn and 2 Cr.", "The strongest bonds, judged by their lengths, form layers, and the shortest contact between those is S–S at 3.31 Å.", "The formation energy is relative to antiferromagnetic δ-Mn (lower in r²SCAN+rVV10 than its usual form), antiferromagnetic bcc Cr and orthorhombic S₈."]}, "run_times": {"relaxation_and_ground_state": ["The learned potential PET-OMat, first guess at the structure, which DFT may not use (6 atoms): 12 s on 4 vCPUs (AMD EPYC).", "r²SCAN+rVV10 single point (6 atoms, 80 k-points, spin-polarised): 10 s on 4 vCPUs (AMD EPYC).", "r²SCAN+rVV10 single point, 20 runs (spin-polarised, light settings): from 6 s (6 atoms, 384 k-points) to 21 s (12 atoms, 240 k-points) on 16 vCPUs, summing to 4.1 min.", "r²SCAN+rVV10 relaxation, 8 runs (spin-polarised): from 14 s (6 atoms, 384 k-points, 6 steps) to 50 s (24 atoms, 240 k-points, 5 steps) on 16 vCPUs (AMD EPYC), summing to 3.3 min.", "r²SCAN+rVV10 single point with band energies (6 atoms, 960 k-points, bands at 516 k-points, spin-polarised): 22 s on 16 vCPUs (AMD EPYC).", "Together these used 2.1 vCPU-hours."]}}